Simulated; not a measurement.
{"formula": "Bi2O3", "space_group": "P2_1/c", "property": "sound speeds, the Debye temperature, and rough estimates of the thermal conductivity", "method": {"name": "Christoffel's equation for sound, starting from the crystal as relaxed in vdW-DF2", "program": "VASP 6.6.1", "run_in": "vdW-DF2", "by_quantity": ["Debye temperature, longitudinal speed of sound, transverse speed of sound: vdW-DF2, from the elastic constants"], "in_general": "The elastic constants, from strained cells in the ground state's own method, give the speeds and the Debye temperature. Cahill's model gives the conductivity of a glass, and Slack's formula a rough one for the crystal, with no scattering calculated and the anharmonicity guessed from Poisson's ratio. In our test on 51 measured crystals, with r²SCAN's elastic constants, Slack's was typically off by a factor of 2.6, either way. The ground state's own program gives the stresses. Our own scripts fit the elastic constants to them, and apply the published formulas."}, "structure": {"cell": {"a": 6.096, "b": 8.464, "c": 7.702, "beta": 112.76}, "sites": [["Bi", "4e", 0.0275, 0.1829, 0.3627], ["Bi", "4e", 0.4637, 0.5378, 0.7246], ["O", "4e", 0.2297, 0.5315, 0.985], ["O", "4e", 0.2661, 0.554, 0.3754], ["O", "4e", 0.2774, 0.2013, 0.2058]], "relaxed_in": "vdW-DF2", "starting_structure": "a measured one from the Crystallography Open Database"}, "values": {"longitudinal_sound_speed_of_a_polycrystal_in_km/s": 3.13, "shear_sound_speed_of_a_polycrystal_in_km/s": 1.77, "Debye_mean_of_the_sound_speeds_in_km/s": 1.94, "highest_sound_speed_in_any_direction_in_km/s": 3.89, "lowest_sound_speed_in_any_direction_in_km/s": 1.42, "acoustic_impedance_of_a_polycrystal_in_MRayl": 26.4, "Debye_temperature_from_the_elastic_constants_in_K": 219, "least_lattice_thermal_conductivity_at_300_K_by_Cahill's_model_in_W/(m_K)": 0.52, "lattice_thermal_conductivity_at_300_K_by_Slack's_formula_in_W/(m_K)": 1.5}, "notes_on_the_results": {"notes": ["Sound, from the elastic constants by VASP's vdW-DF2: in a polycrystal 3.13 km/s lengthwise and 1.77 in shear, from a bulk modulus of 47.3 GPa, a shear modulus of 26.5 GPa and a density of 8.45 g/cm³. Its acoustic impedance is 26.4 MRayl.", "The three waves' speeds in km/s are 3.24, 2.02 and 1.81 along a; 2.63, 2.05 and 1.57 along b; 3.39, 1.83 and 1.58 along c. Over all directions they range from 1.42 to 3.89.", "Debye temperature: 219 K, from a mean speed of 1.94 km/s, which is over the single crystal's directions and weights the slowest waves most.", "Cahill's model gives 0.52 W/(m K) at 300 K for the conductivity that its lattice would have as a glass, which is roughly the least that it could have.", "Slack's formula gives 1.5 W/(m K) at 300 K, for 20 atoms in the primitive cell and a Grüneisen parameter of 1.57, which is only guessed from Poisson's ratio, 0.26. No scattering of phonons was calculated."]}, "run_times": {"this_calculation": ["The learned potential PET-OMat, finite-difference Hessian to precondition DFT's relaxation, 9 runs (20 atoms): 10 to 11 s each on 4 vCPUs (Intel Xeon), summing to 94 s.", "VASP, vdW-DF2 relaxation in a fixed cell for the elastic constants, 9 runs (20 atoms, 48 k-points): from 3.6 min (2 steps) to 22 min (6 steps) on 32 vCPUs, summing to 2.0 h.", "Together these used 66 vCPU-hours."]}}